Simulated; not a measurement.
{"formula": "NaAsSe2", "space_group": "Pbca", "property": "a calculation that gave no result", "of": "relaxed structure and ground state", "method": {"name": "HSE06", "program": "VASP 6.6.1", "in_general": "The crystal is relaxed with density functional theory in VASP, a plane-wave PAW code, using HSE06, a hybrid functional with a quarter of exact exchange at short range, with spin. DFT starts from a learned potential's guess (PET-MAD or PET-OMat) where that lies near the starting structure, and from the starting structure too where the guess goes far. A few collinear magnetic orders are tried wherever a moment survives, and the relaxation keeps the starting symmetry unless such an order lowers it. All this is at 0 K, for perfectly ordered crystals, without zero-point energy, spin–orbit coupling, a Hubbard U or long-range dispersion forces. VASP gives the energies, forces and stresses, and our own optimiser moves the atoms and the cell, with the stress corrected for the finite cutoff."}, "notes": ["Its times may leave out other runs that it had begun."], "structure": {"relaxed_in": null, "starting_structure": "a measured one from the Crystallography Open Database", "before_relaxation": {"space_group": "Pbca", "cell": {"a": 5.83, "b": 24.27, "c": 11.82}, "sites": [["Na", "8c", 0.199, 0.2481, 0.1247], ["Na", "8c", 0.2401, 0.5007, 0.6266], ["As", "8c", 0.2122, 0.6122, 0.8565], ["As", "8c", 0.2252, 0.1385, 0.3559], ["Se", "8c", 0.1426, 0.1219, 0.1553], ["Se", "8c", 0.2031, 0.2331, 0.3734], ["Se", "8c", 0.2068, 0.1284, 0.6553], ["Se", "8c", 0.2405, 0.5182, 0.8761]]}}, "notes_on_the_results": {"notes": ["The cell is over our size limit for HSE06 in VASP, which counts its volume, electrons and k-points."]}, "run_times": {"this_calculation": ["The learned potential PET-MAD, first guess at the structure, which DFT may not use (64 atoms): 12 s on 4 vCPUs (Intel Xeon).", "VASP, r²SCAN single point, 2 runs (64 atoms): 28 min (12 k-points) and 35 min (6 k-points, spin-polarised, light settings) on 16 vCPUs (AMD EPYC).", "The learned potential PET-OMat, finite-difference Hessian to precondition DFT's relaxation, 2 runs (64 atoms): 13 to 14 s each on 4 vCPUs (Intel Xeon).", "VASP, r²SCAN relaxation, 2 runs (64 atoms): 47 min (6 k-points, 5 steps) and 54 min (12 k-points, 6 steps) on 32 vCPUs (Intel Xeon).", "Together these used 71 vCPU-hours."]}}